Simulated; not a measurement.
{"formula": "MoNBr3", "space_group": "P-1", "property": "one free layer's structure and bands, and the energy to peel it off the crystal", "method": {"name": "r²SCAN+rVV10, with HSE06 for the gap that is marked so", "program": "dft", "known_error": "In our tests its exfoliation energies lay within the wide scatter of measurements for three crystals and 35% under the one measurement for a fourth, the gaps of 11 monolayers were on average a fifth narrower than tunnelling spectra give on a substrate (which itself narrows them), and the ionisation energies of three dichalcogenides were within 0.15 eV of the usual values on a substrate, so that with the narrow gaps their affinities came out 0.4 to 0.6 eV too large, while wide-gap BN's ionisation energy was 1.5 eV too small. Those tests were all without HSE06."}, "notes": ["Here k is in the reciprocal vectors of the layer's cell.", "The layer's values leave out spin–orbit coupling.", "The shortest contact between the crystal's layers is Br–Br.", "The layer was relaxed with about 14 Å of vacuum between its images, keeping its symmetry, and wasn't tested for distortions or unstable vibrations. Its cell is converged to about 0.3% by its stress, with any steps made between relaxations in fixed cells.", "The space group and the ground state are the bulk crystal's, as are the sizes of the errors in the later notes, though their warnings about the method hold for the layer too.", "The remaining notes are on the crystal's structure and ground state.", "The gap of a halide in r²SCAN+rVV10 is typically 25 to 35% too narrow, by our tests."], "caution": "Some of these results are doubtful; see the notes after them.", "values": {"exfoliation_energy_meV_per_Å2": 12.8, "exfoliation_energy_meV_per_atom": 48, "layer_band_gap_eV": 1.4, "layer_gap_is_direct": null, "layer_least_direct_gap_eV": 1.43, "layer_least_direct_gap_at": "Γ", "layer_band_gap_hse06_eV": 2.02, "layer_ionisation_energy_eV": 7.24, "layer_electron_affinity_eV": 5.84, "layer_magnetic_order": "none", "layer_thickness_between_outermost_nuclei_Å": 6.33, "layer_strain_when_freed_percent": {"least": 0.1, "greatest": 0.6}, "layer_spacing_in_the_crystal_Å": 7.18, "shortest_contact_between_layers_Å": 3.48}, "structure": {"free_layer": {"layer_group_in_its_standard_setting": "p-1", "cell": {"a": 8.398, "b": 9.268, "gamma": 100.71}, "columns": ["element", "x", "y", "height_Å"], "atoms": [["Mo", 0.6983, 0.4068, -0.918], ["Mo", 0.953, 0.7705, -0.073], ["Mo", 0.047, 0.2295, 0.073], ["Mo", 0.3017, 0.5931, 0.918], ["N", 0.8501, 0.3232, -0.461], ["N", 0.8177, 0.618, -0.415], ["N", 0.1823, 0.382, 0.415], ["N", 0.1499, 0.6768, 0.461], ["Br", 0.7898, 0.4871, -3.165], ["Br", 0.0822, 0.2227, -2.358], ["Br", 0.094, 0.8006, -2.236], ["Br", 0.5033, 0.1985, -1.724], ["Br", 0.427, 0.5893, -1.38], ["Br", 0.7872, 0.9585, -0.601], ["Br", 0.2128, 0.0415, 0.601], ["Br", 0.573, 0.4107, 1.38], ["Br", 0.4967, 0.8015, 1.724], ["Br", 0.906, 0.1994, 2.236], ["Br", 0.9178, 0.7773, 2.358], ["Br", 0.2102, 0.5129, 3.165]], "relaxed_in": "r²SCAN+rVV10"}, "bulk_crystal": {"cell": {"a": 8.199, "b": 8.365, "c": 9.249, "alpha": 101.02, "beta": 107.15, "gamma": 108.65}, "sites": [["Mo", "2i", 0.0185, 0.0533, 0.2358], ["Mo", "2i", 0.1297, 0.3523, 0.6385], ["N", "2i", 0.0614, 0.1735, 0.6974], ["N", "2i", 0.0687, 0.2086, 0.4049], ["Br", "2i", 0.0889, 0.2455, 0.07], ["Br", "2i", 0.1921, 0.6497, 0.4791], ["Br", "2i", 0.2347, 0.5873, 0.8855], ["Br", "2i", 0.3166, 0.0203, 0.3012], ["Br", "2i", 0.3204, 0.036, 0.8743], ["Br", "2i", 0.4458, 0.3816, 0.6677]], "relaxed_in": "r²SCAN+rVV10", "starting_structure": "a guess, made by putting other elements into another crystal's structure, and relaxing or resizing it with learned potentials"}}, "ground_state": {"method": "r²SCAN+rVV10", "program": "dft", "energy_above_hull_meV_per_atom": 97, "magnetic_order": "none"}, "notes_on_the_results": {"notes": ["The layer's gap comes out indirect, with its valence top at a point near k = (0.28, 0.17) and its conduction bottom at Γ, but by under 0.1 eV, too little for the method to settle.", "In HSE06, by the DFT code, at the same positions and without spin–orbit coupling, the layer's gap is 2.02 eV, direct or nearly so. The crystal's gap in HSE06 is 1.83 eV."]}, "run_times": {"this_property": ["r²SCAN+rVV10 single point, 15 runs (20 atoms): from 4 s (36 k-points) to 29 s (9 k-points, cell with vacuum) on 16 vCPUs, summing to 3.0 min.", "r²SCAN+rVV10 relaxation in a fixed cell, 5 runs (20 atoms, 9 k-points, cell with vacuum): from 10 s (7 steps) to 57 s (6 steps) on 16 vCPUs, summing to 1.9 min.", "r²SCAN+rVV10 single point with band energies, 3 runs (20 atoms, 9 k-points, cell with vacuum): from 19 s (bands at 15 k-points) to 55 s (bands at 55 k-points) on 16 vCPUs (Intel Xeon), summing to 1.8 min.", "HSE06 single point with band energies, 2 runs (20 atoms): 14 s (3×3×3 k-mesh, bands at 3 k-points) and 17 s (4 k-points, bands at 4 k-points, cell with vacuum) on 32 vCPUs (AMD EPYC).", "Together these used 2.1 vCPU-hours."]}}